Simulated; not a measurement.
{"formula": "YSc2AlN", "space_group": "P4/mmm", "property": "plasma frequency and Fermi velocity", "method": {"name": "r²SCAN", "program": "The DFT code and BoltzTraP2 26.3.1", "known_error": "In our tests on 28 metals, its plasma frequencies missed the measured ones by 13% in the median and were mostly too high, most of all in the magnets Fe and FeSn, at 1.7 and 2.6 times the measured."}, "notes": ["BoltzTraP2 interpolated the bands from 210 irreducible k-points. The sums over the Fermi surface are at 300 K, without spin–orbit coupling. The plasma frequency is Drude's, unscreened. All electrons are taken to have one mean free path λ, which isn't calculated. Correlations that make electrons heavier are left out."], "values": {"plasma_frequency_eV": 3.05, "rms_fermi_velocity_1e5_m_per_s": 3.76, "resistivity_times_mean_free_path_1e-16_ohm_m2": 20.2, "lowest_plasma_frequency_eV": 2.95, "highest_plasma_frequency_eV": 3.1, "resistivity_times_mean_free_path_along_best_axis_1e-16_ohm_m2": 19.4, "resistivity_times_mean_free_path_along_worst_axis_1e-16_ohm_m2": 22.3}, "structure": {"cell": {"a": 4.445, "c": 4.718}, "sites": [["Y", "1a", 0, 0, 0], ["Sc", "2e", 0, 0.5, 0.5], ["Al", "1c", 0.5, 0.5, 0], ["N", "1b", 0, 0, 0.5]], "relaxed_in": "r²SCAN", "starting_structure": "a calculated one from the Alexandria database"}, "ground_state": {"method": "r²SCAN", "program": "dft", "energy_above_hull_meV_per_atom": 31, "magnetic_order": "none"}, "notes_on_the_results": {"notes": ["The plasma frequency is 3.10 eV in the ab plane and 2.95 along c, with a root mean square of 3.05. On their own k-mesh, these sums have 0.47 states per eV and atom at the Fermi level.", "The resistivity times λ is 19.4 × 10⁻¹⁶ Ω m² in the ab plane and 22.3 along c, with a harmonic mean of 20.2."]}, "run_times": {"this_property": ["r²SCAN single point with band energies, 3 runs (5 atoms, 490 k-points): from 9 s (bands at 90 k-points) to 13 s (bands at 320 k-points) on 4 vCPUs (AMD EPYC), summing to 33 s.", "BoltzTraP2, band interpolation and Boltzmann transport, 2 runs (5 atoms, 2 bands): 3 s (90 irreducible k-points) and 3 s (210 irreducible k-points) on 4 vCPUs (AMD EPYC).", "Together these used 2.6 vCPU-minutes."]}}